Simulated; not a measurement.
{"formula": "Cr(SO4)2Cl", "space_group": "C2/m", "property": "orbital make-up of the electronic states", "method": {"name": "r²SCAN+U+rVV10 (U = 1 eV on Cr), with Löwdin's projections of the states", "program": "our DFT code", "known_error": "In our tests on eleven compounds of Cr to Ni, VASP's U, which acts on other orbitals than our DFT code's, gave the d states 1 to 9 points more of the valence edge, in one made the lowest empty state another band's, and moved the d states' centre up by up to 0.4 eV and the anion's p down by up to 0.6 in the five where those were compared, while another choice of orbitals often changes a share by 10 to 60% of itself."}, "notes": ["Our DFT code projects the states on free atoms' orbitals, made orthogonal by Löwdin's method, and our own script averages over energy, so counts and shares are approximate.", "A shell's centre is the mean energy of the middle 80% of its filled states, over all its element's atoms, and its marks are the means around their 10% and 90% points. Its count includes its share of the bonds, so a formally empty shell has one too.", "What a shell has below the lowest energy that is counted, as in the 2s bands of N, O and F, is left out, so its count can be short.", "Energies are from the Fermi level, and states are counted down to −12 eV. A shell may have gaps between its marks, so its centre is a mean and needn't be a level. Weight in a distant band can pull a mark far out, and the centre too.", "The U lowers the filled states of the shell that it acts on and raises the empty ones, so these figures depend on its size.", "Densities of states are of both spins, and are converged to about 5%, except beside narrow peaks and in dips. Those at the Fermi level are averaged over about 0.1 eV, so beside a steep edge they take in its tail.", "The rest of the states lies in shells that aren't named, such as most elements' outer s, or in no orbital, as between the atoms. Most metals' empty p shells aren't projected on, so their neighbours' counts and shares take in part of that weight.", "The remaining notes are on the crystal's structure and ground state.", "r²SCAN+U+rVV10 can choose the wrong magnetic order, or give one to a crystal that really has none."], "caution": "The crystal's structure or ground state is in some doubt; see the notes after the results.", "values": {"filled_shells": {"Cr 3d": {"electrons_per_atom": 4.0, "centre_eV": -3.06, "lower_mark_eV": -7.6, "upper_mark_eV": -0.5}, "S 3p": {"electrons_per_atom": 1.2, "centre_eV": -6.67, "lower_mark_eV": -8.0, "upper_mark_eV": -3.1}, "Cl 3p": {"electrons_per_atom": 4.9, "centre_eV": -1.08, "lower_mark_eV": -2.9, "upper_mark_eV": -0.3}, "O 2p": {"electrons_per_atom": 4.8, "centre_eV": -3.53, "lower_mark_eV": -7.9, "upper_mark_eV": -0.9}}, "states_at_the_fermi_level_per_eV_per_atom": 0.36, "mean_states_per_eV_per_atom_in_ranges_from_the_fermi_level": {"−1.5 to 0 eV": 0.79, "−0.3 to 0 eV": 0.36, "0 to 0.3 eV": 0.25, "0 to 1.5 eV": 0.11}, "shares_at_the_fermi_level_percent": {"O 2p": 41, "Cl 3p": 38, "Cr 3d": 18, "the rest": 2}, "states_at_the_fermi_level_per_eV_per_atom_of_its_element": {"Cr 3d": 0.8, "S 3p": 0.008, "Cl 3p": 1.67, "O 2p": 0.22}}, "structure": {"cell": {"a": 8.001, "b": 5.068, "c": 9.342, "beta": 121.91}, "sites": [["Cr", "2a", 0, 0, 0], ["S", "4i", 0.4729, 0, 0.1906], ["Cl", "2c", 0, 0, 0.5], ["O", "4i", 0.2657, 0, 0.0456], ["O", "4i", 0.4964, 0, 0.3536], ["O", "8j", 0.0725, 0.2646, 0.1708]], "relaxed_in": "r²SCAN+U+rVV10 (U = 1 eV on Cr)", "starting_structure": "a calculated one from the Alexandria database"}, "ground_state": {"method": "r²SCAN+U+rVV10", "program": "our DFT code", "energy_above_hull_meV_per_atom": 144, "magnetic_order": "ferrimagnetic", "kind_of_order_is_decided_in_this_method": false}, "notes_on_the_results": {"notes": ["Within 1.5 eV of the Fermi level the density of states, per eV and atom and averaged over about 0.1 eV, is highest (1.06) at −1.10 eV. It stays above half of that from −1.73 to −0.28 eV, which reaches beyond those 1.5 eV. Unaveraged, it is under 0.002, as in a gap or a very light band, from about +0.37 to +0.97 eV.", "The remaining notes are on the crystal's structure and ground state.", "The crystal's relaxation moved far from the starting structure.", "The magnetic order is undecided, since the lowest states are too close to rank with confidence.", "In its magnetic order, a distortion shifts atoms by up to 0.02 Å, which is averaged out in the structure that is given.", "The electrons with a U may settle in several states, and this is the lowest that a search found in this cell.", "The ground state's Fermi level lies about 0.3 eV below a gap of about 0.6 eV, with 4 holes between them for every 48 atoms.", "The crystal comes out as a metal with its U, which suits insulators: a U favours moments, and an order of charges or orbitals that would open a gap can be missed."]}, "run_times": {"this_property": ["Our DFT code, r²SCAN+U+rVV10 single point with density of states (48 atoms, 8×8×8 k-mesh, 15×15×15 k-mesh for the density of states, spin-polarised): 30 min on 32 vCPUs (Intel Xeon)."]}}